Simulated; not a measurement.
{"formula": "Mg4ZrAg", "space_group": "P4/mmm", "property": "surface energy and work function", "of": {"face": "(1 0 1)", "termination": "Mg, with Mg at 0.12 Å and ZrAg at 1.13 Å beneath it as cut"}, "method": {"name": "r²SCAN on a slab", "program": "dft", "known_error": "In our r²SCAN tests, work functions were 0.2 eV too low on average and up to 0.7 (37 faces of 16 crystals), and five elements' mean surface energies within 21% of measurement; compounds' are untested."}, "notes": ["The surface stress is rough: in our test on one face of a metal, it went from 0.8 to 1.9 N/m with the mesh and the thickness.", "The slab is bare and stoichiometric. A learned potential (PET-OMat) chose its cut and starting positions, from which r²SCAN relaxed it. A reconstruction may have been missed, and no other thickness was tried."], "structure": {"cell": {"a": 3.291, "c": 11.466}, "sites": [["Mg", "2g", 0, 0, 0.3581], ["Mg", "2h", 0.5, 0.5, 0.1809], ["Zr", "1a", 0, 0, 0], ["Ag", "1d", 0.5, 0.5, 0.5]], "relaxed_in": "r²SCAN", "starting_structure": "a calculated one from the Alexandria database", "slab": {"atoms": 30, "thickness_A": 15.8, "surface_cell": {"a": 3.29, "b": 11.93, "gamma": 90.0}}}, "values": {"surface_energy_J_per_m2": 1.23, "work_function_eV": 3.74, "tensile_surface_stress_averaged_over_directions_N_per_m": 1.3, "outer_atoms_move_out_from_slab_middle_A": {"Mg": -0.09}}, "ground_state": {"method": "r²SCAN", "program": "dft", "energy_above_hull_meV_per_atom": 26, "magnetic_order": "none"}, "notes_on_the_results": {"notes": ["The cut breaks 22.9 Mg–Mg (3.09 to 3.29 Å), 10.2 Mg–Ag (2.84 Å), 10.2 Mg–Zr (3.12 Å), 2.5 Ag–Ag (3.29 Å) and 2.5 Zr–Zr (3.29 Å) bonds per nm², for the two new faces together."]}, "run_times": {"this_property": ["The learned potential PET-OMat, first guess at the structure, which DFT may not use (6 atoms): 13 s on 4 vCPUs (AMD EPYC).", "The learned potential PET-OMat, screening and relaxations of candidate slabs, 3 runs (at most 112 atoms): from 37 s (1 face) to 4.2 min (14 faces) on 16 vCPUs (AMD EPYC), summing to 6.1 min.", "r²SCAN relaxation in a fixed cell (6 atoms, 121 k-points, cell with vacuum, 5 steps): 29 s on 4 vCPUs (Intel Xeon).", "r²SCAN relaxation in a fixed cell, 3 runs (cell with vacuum): from 70 s (30 atoms, 44 k-points, 6 steps) to 4.7 min (60 atoms, 22 k-points, 6 steps) on 16 vCPUs (Intel Xeon), summing to 7.3 min.", "r²SCAN single point, 4 runs (6 atoms): from 27 s (289 k-points, cell with vacuum) to 64 s (1,785 k-points) on 4 vCPUs (Intel Xeon), summing to 2.7 min.", "r²SCAN single point, 4 runs: from 13 s (12 atoms, 1,020 k-points) to 3.0 min (60 atoms, 51 k-points, cell with vacuum) on 16 vCPUs, summing to 4.8 min.", "Together these used 5.1 vCPU-hours.", "These runs were for 4 cuts of its faces together."]}}